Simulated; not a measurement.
{"step": "Al(C2H5)3* → Al(C2H5)2* + C2H5*", "covered_by": "Cl*, 12 in the cell, or 8.8 a nm²", "face": "γ-TiAl(110)", "about": "Part of a network of reactions for the thermal atomic layer deposition of TiAl on itself. The slab was cut from the crystal at rev-vdW-DF2's lattice (a = 2.808, c = 4.064 Å), and is 8.4 Å thick, with its lowest 57% of atoms held and Al outermost. Its indices are those of the usual four-atom cell, whose a is √2 times that one. In rev-vdW-DF2 it had the lowest surface energy, by only 1 to 3%, of 8 endings of 5 low-index faces that aren't polar, each in its smallest cell, at chemical potentials midway between those of the film's equilibria with its two neighbouring solids. In rev-vdW-DF2's tests of this slab with Cl, CO and an adatom, a finer k-mesh than the energies' moved an energy of adsorption by up to 0.02 eV (1.3%), a wider cell (where the site was the same) by 0.02 eV (1.4%), and more held layers by 0.09 eV (6.0%), where the percentages are of those energies' mean size. The film is taken to be this form of the crystal, though it may grow in another, or be amorphous. The clean slab has no moment in rev-vdW-DF2, but r²SCAN+rVV10 has a magnetic state that is 5 meV an atom lower, which isn't used.", "method": "Plane-wave PAW DFT in our DFT code. rev-vdW-DF2 made the structures and vibrations, from starts that learned potentials proposed, and r²SCAN+rVV10, optB88-vdW and RPBE are single points on those structures. optB88-vdW is close kin to rev-vdW-DF2, so their agreement shows little. RPBE has no dispersion, so it binds large fragments too weakly, to the slab and to each other. A star marks what is adsorbed. Energies are electronic, with no zero-point energy unless they say so. PET-MAD ran with D3 dispersion. The slab is Al48Ti36, with its lowest 48 atoms held, in a cell of 1.37 nm² by 27.5 Å, with a dipole correction. Its k-mesh is 2×2 shifted for structures and 3×3 for energies, which are extrapolated from a Gaussian smearing of 0.2 eV. Each energy had a search for lower electronic states. rev-vdW-DF2's also tested for a magnet, and the other methods have spin only where it found one. In a bond or a structure the slab's atoms are marked (s) and the layer's (l), and z is from the slab's highest atom under the layer alone. Atoms count as bonded within 1.22 times the sum of their covalent radii plus 0.1 Å, and hollows of different stacking aren't told apart. Wavenumbers are with the slab held still, so by the reduced mass the stretch of a bond to one of its atoms is too low, by up to about half where that atom is much the lighter. The layer is held still too, so the stretch of a heavy atom's bond to one of its light atoms can be several times too low. The layer's copies are spectators, and whatever the equation names is added to them. Every structure has that same count, which stay whole on the slab but are arranged anew, and its energy is taken against the layer alone, as its own search arranged it, which needn't be the lowest way. What is added can squeeze the spectators into the rest of a small cell, which can cost more than on a wide face at this coverage. Only a metal atom that is added, bare or in a complex, may bond to spectators, and not if one of its ligands is their like. Any other bond to one counts as another species, and so as another step. Whether such a layer would form, or last at a process's temperature, isn't tested here. Each reactant and product is at its lowest found, in a cell of its own with the whole layer. But Al(C2H5)3* was sought by landing the free molecule, so a lower form may lie behind a barrier. A path may pass through such a form, and the values still count from the given one.", "the_layer_alone_in_rev-vdW-DF2": {"copies_by_their_bonds": {"Cl to 2 Al": 4, "Cl to 1 Al": 4, "Cl to 1 Al and 2 Ti": 2, "Cl to 2 Al and 2 Ti": 2}, "it_rebuilds_the_face": "It moves atoms of the slab by up to about 1.4 Å."}, "search": "The learned potential PET-MAD began 18 scans and 40 guesses with the bonds half made, tried tops in 80 further arrangements of the spectators, and refined the lowest. DFT tried 3 of its lowest paths, and a lower one may exist. Moves between sites, of the spectators too, are taken to be faster than the step.", "known_errors": ["Against 15 barriers of small molecules on Ru, Rh, Ir and NiAl, derived from measurements (three are those of functionals that match molecular beams, one of them RPBE), the mean absolute error was 0.41 eV (46% of the mean size) in rev-vdW-DF2, 0.50 (55%) in r²SCAN+rVV10, 0.35 (39%) in optB88-vdW and 0.16 (18%) in RPBE. On average rev-vdW-DF2 put the 7 from the gas 0.56 eV (77%) too low, the 5 splittings on the surface 0.29 eV (31%) too low and the 3 recombinations 0.28 eV (22%) too high. In rev-vdW-DF2, 29 differences between them of over 0.2 eV (0.87 on average) were 58% off, and 86% had the right sign. So rev-vdW-DF2 missed our pass mark (0.2 eV and 25%, with differences under 50% off and 85% right in sign). RPBE met it. Trends between faces are barely tested. No measured case had a halogen, a precursor or a large ligand, or was on Mo or a silicide.", "In all 26 whole reactions that were checked against tabulated enthalpies (of metal halides, carbonyls and RuO₄), all four methods put the way from the gaseous precursor to the film too far uphill, by a mean 1.6 to 1.9 eV a molecule (47% to 57% of the mean size). Their spread doesn't show this error, and how it's shared among the steps is unknown.", "That check is of clean faces. Among spectators only two values were checked, water's binding among O on Ru and CO's barrier to burning among O on Rh (with 0.44 of a layer, against the measured 0.5), and the mean absolute error was 0.18 eV (20% of the mean size) in rev-vdW-DF2, 0.33 (37%) in r²SCAN+rVV10, 0.18 (21%) in optB88-vdW and 0.27 (30%) in RPBE. These are too few for a pass.", "A lower arrangement may exist. A fragment that is no step's reactant has seldom had such a start.", "Of 161 random states and tops on covered faces, a search twice as long from another seed found one lower by over 0.1 eV for 29 (18%), by 1.12 eV at most, and only a higher one for 25. It found one for 1 of the 2 that had none.", "In 14 random cases with no spin in the narrower cells, VASP's r²SCAN+rVV10 gave the saddles' heights over their two ends within 0.008 eV of this program's on average (1.0% of their mean size), and 0.04 eV at worst."], "outcome": "The top is a saddle that was converged on DFT's forces, with a negative curvature along its mode. DFT relaxations from its two sides gave the structures before and after it. Those could stop at 0.05 eV/Å, so either may be a shelf and no true minimum.", "top_above_the_reactants_eV": {"covered": {"r²SCAN+rVV10": 0.43, "RPBE": 0.53}, "clean": {"rev-vdW-DF2": 0.02, "r²SCAN+rVV10": 0.03, "optB88-vdW": 0.03, "RPBE": 0.01}}, "top_above_the_free_molecule_eV": {"covered": {"r²SCAN+rVV10": -0.28, "optB88-vdW": -0.45, "RPBE": 1.01, "signs": "differ, but only by RPBE's"}, "clean": {"rev-vdW-DF2": -1.12, "r²SCAN+rVV10": -1.31, "optB88-vdW": -1.11, "RPBE": 0.13}}, "rise_of_the_top_from_the_clean_face_eV": {"rev-vdW-DF2": 0.88, "r²SCAN+rVV10": 1.02, "optB88-vdW": 0.66, "RPBE": 0.87, "range": "0.36 eV, 42% of their mean size (0.36 eV without RPBE)", "signs": "agree"}, "rates": {"about": "By transition-state theory, at kT/h over the highest in free energy of the top and the two sides, with no tunnelling, diffusion or count of equivalent paths. Where two fragments meet, a constant is per site, and is to be multiplied by both coverages. The adsorbate's atoms vibrate harmonically on a rigid slab, with imaginary modes and those under 50 cm⁻¹ raised to that, which understates the entropy of what is loosely bound. They leave out the layer's own vibrations and the entropy of its arrangements. The products apart have no energy here, so no rise to them is counted.", "°C": [200, 300, 400], "forward": {"rev-vdW-DF2_zero_point_change_to_the_top_eV": 0.04, "rev-vdW-DF2_prefactor_over_the_top_at_300_°C_per_s": "3.5e+11", "log10_rate_constant_per_s": {"rev-vdW-DF2": [6.7, 7.5, 8.1], "r²SCAN+rVV10": [6.6, 7.4, 8.0], "optB88-vdW": [6.8, 7.6, 8.2], "RPBE": [5.4, 6.5, 7.2], "range": [1.4, 1.1, 1.0], "range_without_RPBE": [0.2, 0.2, 0.2]}}, "from_the_gas": {"about": "Of an ideal gas that is trapped at every collision, and then either leaves or takes this step, on 15 sites a nm². It assumes a free way to where the path begins, which may be a ready hole in the layer, so the real chance may be orders of magnitude lower.", "collisions_per_site_and_s_at_10_Pa": [7600.0, 6900.0, 6300.0], "log10_chance_per_collision_if_the_way_in_is_free": {"rev-vdW-DF2": [-4.7, -4.9, -5.0], "r²SCAN+rVV10": [-4.3, -4.6, -4.7], "optB88-vdW": [-2.5, -3.1, -3.5], "RPBE": [-18.0, -15.9, -14.4], "range": [15.5, 12.8, 10.9], "range_without_RPBE": [2.2, 1.8, 1.5]}}}, "in_rev-vdW-DF2": {"apart": {"Al(C2H5)3*": "it lies clear of the slab; Al to a spectator's Cl"}, "along_the_path": {"before": {"eV_against_the_top_on_the_structures_mesh": -0.35, "parting_Al1–C2_Å": 2.35, "bonded": "C to 1 Al; Al to a spectator's Cl"}, "top": {"eV_against_the_top_on_the_structures_mesh": 0.0, "parting_Al1–C2_Å": 3.42, "bonded": "C to 1 Al; Al to a spectator's Cl"}, "after": {"eV_against_the_top_on_the_structures_mesh": -0.72, "parting_Al1–C2_Å": 4.85, "bonded": "C to 1 Al; Al to a spectator's Cl (×2)"}}, "at_the_top": {"bonds_to_the_slab_Å": {"C2–Al(s)": [2.04]}, "own_bonds_Å": {"C2–C5": 1.53, "Al1–C9": 1.95, "C9–C12": 1.54, "Al1–C16": 1.96, "C16–C19": 1.54}, "bader_charge_e": 0.16, "bader_charges_e": {"Al1": 2.21, "C2": -0.62, "C5": 0.03, "C9": -0.7, "C12": 0.03, "C16": -0.7, "C19": 0.04}, "work_function_eV": {"the_layer_alone": 5.38, "with_it": 4.31}, "wavenumbers_cm-1": "43i 34 44 55 77 86 89 94 136 150 181 191 211 220 237 250 263 300 417 544 577 607 615 669 900 912 916 934 940 947 967 993 993 1125 1180 1185 1212 1215 1220 1362 1369 1371 1388 1393 1397 1440 1445 1449 1450 1456 1458 2897 2904 2910 2919 2934 2934 2936 2947 2961 2981 2992 2997 3009 3013 3016", "to_the_nearest_spectators_Å": ["Al1–Cl(l) 2.23", "H7–Cl(l) 2.67", "H8–Cl(l) 2.93"], "structure_Å": "Al1 0.00 0.00 4.03; C2 -0.62 -2.75 2.09; H3 0.39 -2.45 2.43; H4 -1.32 -1.94 2.36; C5 -1.04 -4.04 2.81; H6 -1.33 -3.85 3.86; H7 -0.22 -4.77 2.84; H8 -1.90 -4.53 2.34; C9 -1.82 -0.19 4.72; H10 -1.71 -0.81 5.63; H11 -2.46 -0.76 4.04; C12 -2.48 1.16 5.08; H13 -1.87 1.75 5.78; H14 -2.65 1.78 4.19; H15 -3.46 1.00 5.56; C16 1.67 0.17 5.04; H17 1.95 -0.84 5.38; H18 1.42 0.72 5.97; C19 2.85 0.83 4.32; H20 3.15 0.27 3.43; H21 3.74 0.91 4.97; H22 2.61 1.85 3.98; Al(s) -0.58 -2.70 0.05; Cl(l) 0.56 0.25 1.90; Cl(l) 0.04 -6.94 1.31; Cl(l) -4.13 -2.80 1.56"}}, "notes": ["Al(C2H5)3* is bound differently on the clean face (Al to 2 Al and 1 Ti; C to 1 Al (×2)), so the two faces' values are of unlike states.", "The two faces' tops are bound in unlike ways, so their difference includes a change of path.", "In RPBE the reactant lies above the free molecule at this structure, so barriers and rates from that state mean little there."], "doubts": ["The barrier to getting through the layer from the gas has no estimate here, and may be what limits this step.", "Some of these results are doubtful; see the notes after them."], "notes_on_the_results": {"doubts": ["Al(C2H5)3*, with the layer, moves an atom of the slab by about 1.84 Å, so it doesn't simply lie on the face as that was cut.", "In rev-vdW-DF2 1 of 6 starts of Al(C2H5)3* didn't stay as they were. The lowest of those moved an atom of the surface by 2.2 Å, 0.26 eV below the given state, which may be short-lived.", "In rev-vdW-DF2 2 of 5 starts of Al(C2H5)3* on the clean face didn't stay as they were. The lowest of those became Al(C2H5)* + 2 C2H5*, 0.29 eV below the given state, which may be short-lived.", "On PET-MAD 59 of 112 starts of Al(C2H5)3* on the clean face broke up, so it may split as it lands. Its state is only the lowest that stayed whole.", "The top, with the layer, moves an atom of the slab by about 1.83 Å, so it doesn't simply lie on the face as that was cut.", "The layer itself may not last. In rev-vdW-DF2 a structure of it in which one of the slab's atoms left its site lay 0.17 eV lower, and was set aside."]}, "run_times": ["a search for a fragment's layers with the learned potential PET-MAD (108 atoms): 5,760 s on 16 vCPUs (AMD EPYC).", "anneals by molecular dynamics, and relaxations with a learned potential, and not DFT (96 atoms): 136 s on one shared H100.", "relaxations with a learned potential, and not DFT (96 atoms): 2 s on one shared H100.", "rev-vdW-DF2 relaxation of a slab in our DFT code, 5 runs (96 atoms): 104 to 241 s each on 16 vCPUs (AMD EPYC, Intel Xeon).", "rev-vdW-DF2 single point on a slab in our DFT code, with a search for lower electronic states, 6 runs (96 to 118 atoms): 36 to 502 s each on 16 vCPUs (AMD EPYC, Intel Xeon).", "a search for a fragment's poses with the learned potential PET-MAD (106 atoms): 2,260 s on 16 vCPUs (AMD EPYC).", "a search for a step's saddles with the learned potential PET-MAD, 2 runs (106 to 118 atoms): 2,173 to 4,302 s each on 16 vCPUs (AMD EPYC, Intel Xeon).", "a search for a fragment's poses among spectators with the learned potential PET-MAD (118 atoms): 2,576 s on 16 vCPUs (Intel Xeon).", "rev-vdW-DF2 search for a saddle and its ends in our DFT code, with the learned potential PET-MAD choosing the steps (118 atoms): 1,883 s on 16 vCPUs (Intel Xeon).", "r²SCAN+rVV10 single point on a slab in our DFT code, with a search for lower electronic states, 3 runs (96 to 118 atoms): 140 to 523 s each on 16 vCPUs (AMD EPYC, Intel Xeon).", "optB88-vdW single point on a slab in our DFT code, with a search for lower electronic states, 3 runs (96 to 118 atoms): 58 to 210 s each on 16 vCPUs (AMD EPYC, Intel Xeon).", "RPBE single point on a slab in our DFT code, with a search for lower electronic states, 3 runs (96 to 118 atoms): 46 to 54 s each on 16 vCPUs (AMD EPYC).", "rev-vdW-DF2 force constants of an adsorbate by finite differences in our DFT code, 4 runs (118 atoms): 581 to 976 s each on 16 vCPUs (AMD EPYC, Intel Xeon)."]}